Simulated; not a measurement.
{"material": "amorphous Si₉₀Li₁₀ oxide", "family": "silicate glasses and oxynitrides", "design": {"base": "Si", "second": "Li", "second_percent": 10, "third": null, "third_percent": 0, "fourth": null, "fourth_percent": 0, "nitrogen": 0}, "nominal_atomic_percent": {"Li": 3.51, "O": 64.91, "Si": 31.58}, "method": "One cell of this glass, which learned potentials quenched from the melt and DFT then relaxed. One cell's values scatter about the glass's. Springs kept the hot anions from pairing. So fast a quench leaves more disorder than a real glass has, and the composition may really crystallise or unmix. VASP then calculated the cells in r²SCAN+rVV10 at one k-point, without spin. A cell counts as relaxed if no force is over 0.15 eV/Å. A learned potential proposes how the ions follow a strain or a field, and directions in which it slides are pinned. That can leave one cell's modulus a fifth too high. The moduli are Voigt's averages, an upper bound. Neighbours are counted within 1.32 times the cation's usual distance to its three nearest anions, and their means are over the cations. The mean bond length averages each kind of bond's median. The formation energy is from the elements' crystals and molecules, whose runs had their own cutoff and k-meshes, with no correction. The electrons' responses are plain r²SCAN's. The spectrum is of independent electrons on a finer mesh, with the empty bands raised by HSE06's shift. Tauc's line is fitted where α is 30,000 to 200,000 per cm, and no gap is given where it ends well below the cells' lowest transitions. The index is at 633 nm, from ε∞ in a finite field, with that spectrum's dispersion.", "check_against_measurements": {"summary": "Against measurements on dense films and bulk glasses of oxides and oxynitrides, this method's mean error, and its root-mean-square error in a change, were: density 1% low and 5% (45 cases); Young's modulus 18% low and 21% (29 cases); index 1% high and 3% (34 cases); dielectric constant κ 3% low and 37% (76 cases); Tauc gap 13% low and 23% (31 cases, and 1 with no value). Over amorphous materials of all sorts, they were 1% high and 2% for 50 bond lengths, and 1% high and 13% for 53 coordination numbers. No formation energy or thermal conductivity was compared.", "properties": {"density": {"bar": "met", "least_change_taken_as_resolved": "12%"}, "Young's modulus": {"bar": "missed, with an error in a change of 21% (23% among films), against a bar of 11% and 64% for predicting no change", "least_change_taken_as_resolved": "26%"}, "refractive index": {"bar": "missed, with an error in a change of 4.1% among films, against a bar of 3.5% and 19% for predicting no change", "least_change_taken_as_resolved": "7%"}, "dielectric constant κ": {"bar": "missed, with an error in a change of 37% (45% among films), against a bar of 15% and 90% for predicting no change", "least_change_taken_as_resolved": "57%"}, "Tauc gap": {"bar": "missed, with an error in a change of 23%, against a bar of 9% and 39% for predicting no change", "least_change_taken_as_resolved": "26%"}, "mean bond length": {"bar": "missed, with an error in a change of 2.7% among films, against a bar of 2% and 22% for predicting no change", "least_change_taken_as_resolved": "4%"}, "mean coordination number": {"bar": "missed, with an error in a change of 13% (15% among films), against a bar of 10% and 69% for predicting no change", "least_change_taken_as_resolved": "17%"}}}, "atoms_in_the_cell": {"Li": 4, "O": 66, "Si": 32}, "density_g_per_cm3": 2.333, "youngs_modulus_gpa": 69.163, "mean_coordination": 4.028, "mean_bond_length_angstrom": 1.656, "formation_energy_ev_per_atom": -2.959, "static_dielectric_constant": 4.482, "refractive_index": 1.493, "tauc_gap_ev": 7.844, "bulk_modulus_gpa": 39.076, "shear_modulus_gpa": 28.698, "electronic_dielectric_constant": 2.205, "hse06_gap_between_levels_at_gamma_ev": 5.787, "failures": [], "structure_from_the_learned_potential": {"cubic_cell_side_angstrom": 11.238, "positions_angstrom": {"Li": [[5.861, 9.811, 2.655], [7.45, 3.0, 8.503], [5.149, 4.217, 9.794], [7.765, 3.411, 11.044]], "O": [[8.833, 0.062, 6.409], [8.503, 4.406, 1.672], [7.726, 3.704, 4.042], [1.737, 2.427, 7.497], [1.795, 1.896, 1.066], [6.736, 4.851, 10.399], [3.262, 3.743, 3.404], [3.528, 4.712, 5.778], [11.051, 4.354, 7.3], [10.85, 3.129, 1.935], [10.519, 4.951, 0.057], [5.834, 4.12, 2.383], [8.598, 4.956, 8.568], [10.774, 1.437, 11.155], [10.605, 7.239, 4.538], [1.252, 3.401, 5.204], [5.292, 6.397, 4.752], [1.317, 0.085, 8.488], [10.777, 6.298, 8.966], [4.016, 0.452, 4.132], [5.497, 2.848, 8.613], [2.083, 10.013, 3.675], [9.87, 0.165, 9.145], [3.823, 3.562, 0.825], [8.618, 2.405, 9.815], [8.743, 6.694, 10.563], [6.062, 7.305, 2.419], [6.334, 10.652, 0.986], [6.234, 4.473, 6.168], [1.6, 5.717, 4.256], [5.744, 2.274, 4.916], [5.48, 0.541, 9.892], [9.372, 1.504, 4.282], [1.182, 7.686, 2.757], [4.822, 6.296, 7.371], [6.131, 8.856, 4.364], [0.229, 9.506, 9.881], [7.921, 6.844, 4.378], [5.994, 11.047, 5.71], [8.421, 0.365, 0.221], [7.433, 2.116, 1.717], [8.029, 2.579, 6.359], [10.829, 9.82, 7.267], [10.633, 1.96, 6.501], [2.087, 0.215, 5.955], [3.346, 2.104, 10.03], [6.456, 0.348, 3.16], [8.723, 10.883, 2.568], [9.403, 6.229, 6.551], [10.455, 10.386, 4.588], [6.051, 8.63, 6.929], [11.174, 0.643, 2.49], [3.873, 9.507, 5.59], [8.898, 8.715, 5.876], [6.9, 7.019, 8.8], [4.743, 7.361, 0.136], [4.113, 9.871, 11.031], [2.37, 8.014, 10.378], [10.724, 5.618, 2.587], [1.466, 9.508, 1.061], [3.677, 8.476, 2.29], [4.548, 8.309, 8.964], [3.871, 5.847, 2.088], [3.811, 0.83, 7.832], [4.233, 0.95, 0.961], [11.226, 7.45, 0.108]], "Si": [[6.415, 7.29, 4.01], [5.606, 7.549, 8.039], [7.561, 0.419, 1.659], [4.583, 7.23, 1.731], [5.498, 9.522, 5.73], [4.597, 1.629, 9.026], [3.929, 8.403, 10.425], [11.152, 10.549, 8.698], [2.974, 10.676, 4.854], [2.099, 8.957, 2.458], [10.145, 4.518, 1.57], [9.208, 1.544, 5.895], [1.003, 8.655, 10.979], [5.592, 0.752, 4.425], [4.227, 4.278, 2.209], [9.977, 5.437, 7.834], [4.943, 5.435, 6.02], [2.41, 4.378, 4.644], [9.945, 0.209, 3.448], [9.346, 1.127, 10.378], [7.675, 5.857, 9.64], [0.407, 6.53, 3.535], [9.204, 7.236, 5.325], [0.544, 3.079, 6.634], [10.333, 6.382, 10.537], [3.233, 2.099, 0.402], [0.209, 1.746, 1.325], [9.792, 10.042, 6.048], [2.244, 0.88, 7.448], [7.36, 3.546, 2.476], [6.923, 3.263, 5.374], [5.086, 11.124, 0.07]]}}, "structure_relaxed_by_dft": {"cubic_cell_side_angstrom": 11.216, "positions_angstrom": {"Li": [[5.88, 9.762, 2.641], [7.441, 3.001, 8.473], [5.106, 4.209, 9.807], [7.718, 3.376, 11.043]], "O": [[8.806, 0.05, 6.402], [8.488, 4.411, 1.665], [7.729, 3.721, 4.042], [1.741, 2.426, 7.49], [1.795, 1.893, 1.067], [6.702, 4.839, 10.41], [3.253, 3.728, 3.383], [3.53, 4.687, 5.763], [11.016, 4.33, 7.287], [10.815, 3.11, 1.933], [10.513, 4.932, 0.052], [5.823, 4.12, 2.387], [8.564, 4.942, 8.567], [10.761, 1.426, 11.123], [10.596, 7.226, 4.542], [1.249, 3.377, 5.188], [5.278, 6.386, 4.728], [1.319, 0.087, 8.489], [10.747, 6.287, 8.946], [3.999, 0.483, 4.14], [5.483, 2.858, 8.585], [2.078, 10.006, 3.667], [9.842, 0.159, 9.119], [3.824, 3.56, 0.805], [8.601, 2.407, 9.794], [8.719, 6.677, 10.558], [6.063, 7.298, 2.395], [6.326, 10.619, 0.977], [6.237, 4.484, 6.168], [1.601, 5.7, 4.255], [5.74, 2.293, 4.899], [5.487, 0.547, 9.872], [9.341, 1.491, 4.272], [1.196, 7.67, 2.749], [4.801, 6.302, 7.348], [6.135, 8.844, 4.35], [0.22, 9.48, 9.862], [7.91, 6.819, 4.358], [5.996, 11.042, 5.694], [8.409, 0.369, 0.229], [7.425, 2.121, 1.717], [8.019, 2.575, 6.355], [10.818, 9.795, 7.251], [10.619, 1.931, 6.491], [2.063, 0.215, 5.949], [3.34, 2.078, 10.005], [6.432, 0.363, 3.14], [8.689, 10.841, 2.572], [9.362, 6.185, 6.53], [10.433, 10.35, 4.58], [6.058, 8.615, 6.909], [11.146, 0.625, 2.479], [3.875, 9.501, 5.576], [8.873, 8.68, 5.88], [6.87, 7.008, 8.801], [4.738, 7.358, 0.118], [4.087, 9.867, 11.0], [2.357, 7.99, 10.362], [10.711, 5.605, 2.587], [1.461, 9.504, 1.058], [3.682, 8.475, 2.278], [4.523, 8.323, 8.924], [3.86, 5.844, 2.073], [3.814, 0.817, 7.808], [4.24, 0.955, 0.967], [11.196, 7.434, 0.121]], "Si": [[6.408, 7.275, 3.99], [5.591, 7.548, 8.023], [7.539, 0.42, 1.66], [4.579, 7.224, 1.713], [5.502, 9.513, 5.716], [4.598, 1.625, 8.999], [3.913, 8.397, 10.39], [11.13, 10.526, 8.682], [2.964, 10.666, 4.848], [2.1, 8.95, 2.451], [10.13, 4.51, 1.567], [9.189, 1.53, 5.889], [0.992, 8.638, 10.964], [5.579, 0.768, 4.414], [4.219, 4.276, 2.195], [9.942, 5.413, 7.823], [4.934, 5.431, 6.006], [2.408, 4.358, 4.631], [9.92, 0.193, 3.441], [9.33, 1.124, 10.352], [7.642, 5.844, 9.644], [0.416, 6.52, 3.531], [9.186, 7.207, 5.313], [0.543, 3.062, 6.621], [10.309, 6.366, 10.52], [3.23, 2.093, 0.401], [0.209, 1.733, 1.321], [9.769, 10.008, 6.041], [2.243, 0.876, 7.438], [7.352, 3.553, 2.477], [6.921, 3.274, 5.372], [5.08, 11.101, 0.068]]}}, "run_times": ["melt and quench on the learned potential PET-MAD-S 1.6 (102 atoms): 3,561 s on 4 vCPUs (Intel Xeon).", "r²SCAN+rVV10 relaxation in VASP, 6 runs (99 to 102 atoms): 225 to 1,760 s each on 16 vCPUs (AMD EPYC, Intel Xeon).", "r²SCAN response to a field in VASP, 4 runs (99 to 102 atoms): 804 to 1,632 s each on 16 vCPUs (AMD EPYC, Intel Xeon).", "r²SCAN response to a field in VASP (again, by damped steps, as the Born charges had missed their sum rule), 4 runs (99 to 102 atoms): 1,234 to 1,941 s each on 16 vCPUs (AMD EPYC, Intel Xeon).", "r²SCAN+rVV10 force constants in VASP, 4 runs (99 to 102 atoms): 390 to 970 s each on 16 vCPUs (AMD EPYC, Intel Xeon).", "r²SCAN+rVV10 elastic constants in VASP, 6 runs (99 to 102 atoms): 758 to 1,835 s each on 16 vCPUs (AMD EPYC, Intel Xeon).", "HSE06 levels in VASP, 4 runs (99 to 102 atoms): 113 to 241 s each on 16 vCPUs (AMD EPYC, Intel Xeon).", "r²SCAN optical spectrum in VASP, 4 runs (99 to 102 atoms): 320 to 654 s each on 16 vCPUs (AMD EPYC, Intel Xeon).", "melt and quench on the learned potential PET-MAD-S 1.6 (with VASP's single points, to correct its pressure), 5 runs (99 to 102 atoms): 6,381 to 7,759 s each on 4 vCPUs (AMD EPYC)."]}